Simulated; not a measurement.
{"material": "Pt₃Sn(111) on Al₂O₃(0001) (corundum structure)", "family": "metal films on oxides and halides", "design": {"metal": "Pt3Sn(111)", "substrate": "Al2O3(0001)"}, "interface": "Pt₃Sn(111) on Al₂O₃(0001) (corundum structure)", "metal_structure": "L1₂", "model": "A clean film on a clean face, at 0 K. It is strained to a common cell with at least six of its atoms to a layer, and never to a smaller one or a multiple of that, even where the two lattices match, so it usually meets the face at many different sites. The work of adhesion is the work to part them, or twice the metal's surface energy if that is less. The contact angle follows from it by the Young–Dupré equation.", "method": "r²SCAN+rVV10 with PAW at 450 eV, in the DFT code. The learned potential PET-MAD searched for the face's reconstruction and the film's placing, and DFT relaxed the lowest that it found, with the ceramic's lower half held and the film's outer layers rigid. There is no dipole correction. Each material's crystal and surface energy, and an insulator's band edges, were calculated once beforehand, and aren't among this design's timed runs.", "check_against_measurements": {"summary": "The work of adhesion was compared with published wetting, mostly read at second hand (Harding 1970, Ogino 1973, Li 1992, Gladkikh 2015, and others). Nearly all is of liquid drops, whose works were divided by 0.78, the median ratio of the liquids' measured tensions to the calculated surface energies. On 46 pairs, changes were 0.73 J/m² off, against 0.84 for predicting none, but changes of substrate alone were no better than predicting none, and Fe, Co and Ni on silica came out about 1 J/m² too low. So the least change is supported only for a change of metal. A single contact angle, fitted to all pairs, does better, at 0.60. Pairs that reacted in the laboratory were left out, though some are allowed here, such as Ti on MgO. The angle was not scored, and the height and the barrier are unchecked. Three pairs that were found later, on Y₂O₃ and BaTiO₃, were missed by 0.4 to 0.6 J/m², and leave those figures nearly as they are. Only 16 of the listed crystals were compared, so the rest are unchecked, as are films of Sb, Bi and compounds.", "properties": {"work of adhesion": {"bar": "missed, with an error in a change of 0.73 J/m² where at most 0.45 was allowed, and 73% of signs right where 80% were needed", "least_change_taken_as_resolved": "0.8 J/m²"}}, "failed": {"a work of adhesion's change between two substrates": "an error in a change of 0.68 J/m², against a bar of 0.45 and 0.60 for predicting no change"}}, "known_limit": "The work to part is the strained film's, while the metal's surface energy is the unstrained one. The contact angle, the cap on the work of adhesion and any interface energy therefore mix the two, and may be biased where the strain changes the film's area by over 5%, as it does in this cell. The size of that bias wasn't calculated.", "warnings": ["The film is perfectly ordered, and none of its elements is let gather at a face. Its contact angle is only formal."], "work_of_adhesion_J_per_m2": 1.21, "work_to_part_J_per_m2": 1.21, "work_to_part_before_sides_relax_J_per_m2": 1.95, "work_to_part_by_PET_MAD_J_per_m2": 0.67, "given_back_as_sides_relax_J_per_m2": {"film": 0.11, "ceramic": 0.62}, "contact_angle_degrees": 107, "metal_surface_energy_J_per_m2": 1.71, "ceramic_surface_energy_mean_of_both_faces_J_per_m2": 2.13, "first_layer_above_highest_ceramic_atom_angstrom": 2.29, "first_layer_to_nearest_ceramic_atom": {"Pt–Al": {"least_angstrom": 2.45, "mean_angstrom": 3.21, "film_atoms": 9, "film_atoms_near_the_least": 3, "near_means_within_angstrom": 0.35}, "Pt–O": {"least_angstrom": 3.23, "mean_angstrom": 3.3, "film_atoms": 9, "film_atoms_near_the_least": 9, "near_means_within_angstrom": 0.35}, "Sn–Al": {"least_angstrom": 3.01, "mean_angstrom": 3.11, "film_atoms": 3, "film_atoms_near_the_least": 3, "near_means_within_angstrom": 0.35}, "Sn–O": {"least_angstrom": 2.34, "mean_angstrom": 2.6, "film_atoms": 3, "film_atoms_near_the_least": 2, "near_means_within_angstrom": 0.35}}, "in_the_top_angstrom_of_a_cell_of_the_bare_face": "1 Al and 3 O", "area_angstrom2": 78.2, "film_principal_strains": [-0.0323, -0.0323], "angle_as_laid_between_film_shortest_in_plane_bond_and_face_shortest_repeat_degrees": 30.0, "k_mesh": [3, 3, 1], "electron_barrier_with_HSE06_edges_eV": 5.14, "ceramic_HSE06_gap_on_its_mesh_eV": 8.16, "barrier_range_over_the_middle_atoms_eV": 0.83, "barrier_definition": "The bulk's HSE06 conduction edge, lined up on the electrostatic potential at the slab's middle atoms, less the slab's r²SCAN+rVV10 Fermi level. The range is the span of those atoms' line-ups. That span is between single sites of a thin, relaxed slab, and isn't the mean's error. In 173 test designs the innermost atoms alone moved the mean by at most about 0.25 eV.", "bulk_HSE06_and_r2SCAN_edges_seconds_on_16_CPUs": 27, "crystals": ["Pt₃Sn is indexed in Pm-3m, with a = 4.010 Å, as DFT relaxed it. It started from the Crystallography Open Database's entry 1523555, which PET-MAD relaxed first."], "structure_relaxed_by_PET_MAD": {"cell_angstrom": [[9.504, 0.0, 0.0], [-4.752, 8.231, 0.0], [0.0, 0.0, 27.816]], "elements": ["Al", "Al", "Al", "Al", "O", "O", "O", "O", "O", "O", "O", "O", "O", "O", "O", "O", "Al", "Al", "Al", "Al", "Al", "Al", "Al", "Al", "O", "O", "O", "O", "O", "O", "O", "O", "O", "O", "O", "O", "Al", "Al", "Al", "Al", "Al", "Al", "Al", "Al", "O", "O", "O", "O", "O", "O", "O", "O", "O", "O", "O", "O", "Al", "Al", "Al", "Al", "Al", "Al", "Al", "Al", "O", "O", "O", "O", "O", "O", "O", "O", "O", "O", "O", "O", "Al", "Al", "Al", "Al", "Pt", "Pt", "Pt", "Pt", "Pt", "Pt", "Pt", "Pt", "Pt", "Sn", "Sn", "Sn", "Pt", "Pt", "Pt", "Pt", "Pt", "Pt", "Pt", "Pt", "Pt", "Sn", "Sn", "Sn", "Pt", "Pt", "Pt", "Pt", "Pt", "Pt", "Pt", "Pt", "Pt", "Sn", "Sn", "Sn", "Pt", "Pt", "Pt", "Pt", "Pt", "Pt", "Pt", "Pt", "Pt", "Sn", "Sn", "Sn"], "positions_angstrom": [[-0.002, 2.741, 5.5], [-2.378, 6.857, 5.5], [4.75, 2.741, 5.5], [2.374, 6.857, 5.5], [3.876, 1.307, 5.658], [1.5, 5.422, 5.658], [8.628, 1.307, 5.658], [6.252, 5.422, 5.658], [1.678, 2.702, 5.659], [-0.698, 6.817, 5.659], [6.43, 2.702, 5.659], [4.054, 6.817, 5.659], [1.569, 0.101, 5.658], [-0.807, 4.216, 5.658], [6.321, 0.101, 5.658], [3.945, 4.216, 5.658], [4.75, 8.229, 6.536], [7.127, 4.114, 6.536], [-0.002, 8.229, 6.536], [2.374, 4.114, 6.536], [2.375, 1.37, 6.803], [-0.002, 5.486, 6.803], [7.127, 1.37, 6.803], [4.751, 5.486, 6.803], [-1.479, 8.226, 7.804], [0.897, 4.111, 7.804], [3.273, 8.226, 7.804], [5.649, 4.111, 7.804], [-1.635, 2.836, 7.804], [-4.011, 6.952, 7.804], [3.118, 2.836, 7.804], [0.742, 6.952, 7.804], [0.735, 1.281, 7.804], [-1.641, 5.396, 7.804], [5.487, 1.281, 7.804], [3.111, 5.396, 7.804], [-0.0, 2.744, 8.661], [-2.376, 6.859, 8.661], [4.752, 2.744, 8.661], [2.376, 6.859, 8.661], [-0.01, -0.007, 9.177], [-2.378, 4.116, 9.008], [4.76, -0.006, 9.175], [2.377, 4.125, 9.185], [1.45, 2.728, 9.985], [-0.914, 6.862, 9.986], [6.299, 2.816, 10.047], [3.845, 6.833, 9.969], [-0.839, 4.048, 10.042], [-3.1, 8.121, 9.973], [4.025, 4.01, 10.004], [1.656, 8.145, 9.972], [-0.714, 1.472, 10.006], [-3.092, 5.484, 10.041], [4.029, 1.497, 9.97], [1.616, 5.599, 9.979], [2.396, 1.367, 10.93], [0.023, 5.532, 11.056], [7.138, 1.331, 11.05], [4.71, 5.499, 11.043], [0.029, 2.704, 11.318], [-2.365, 6.897, 11.302], [4.715, 2.742, 11.321], [2.366, 6.858, 11.252], [0.899, 1.363, 12.246], [-1.522, 5.53, 12.117], [5.602, 1.409, 12.111], [3.219, 5.534, 12.145], [3.105, 0.091, 12.127], [0.732, 4.157, 12.082], [7.843, 0.016, 12.124], [5.517, 4.152, 12.146], [3.114, 2.661, 12.164], [0.807, 6.815, 12.174], [7.924, 2.664, 12.117], [5.539, 6.787, 12.092], [4.691, 8.143, 12.748], [7.158, 4.114, 11.506], [0.003, 8.264, 12.74], [2.342, 4.154, 12.722], [4.563, 8.374, 15.194], [4.474, 13.79, 15.282], [9.234, 11.034, 15.316], [4.247, 11.065, 15.303], [8.987, 8.305, 15.179], [9.038, 13.797, 15.275], [11.516, 9.481, 15.256], [6.765, 6.765, 15.293], [6.787, 12.176, 15.172], [6.808, 9.644, 14.261], [11.512, 6.856, 14.918], [1.948, 12.374, 14.62], [7.504, 8.247, 17.627], [7.464, 13.702, 17.609], [2.732, 10.964, 17.641], [7.55, 10.959, 17.638], [12.344, 8.192, 17.602], [2.814, 13.704, 17.641], [5.172, 9.654, 17.64], [9.921, 6.934, 17.616], [9.913, 12.407, 17.645], [9.916, 9.615, 17.547], [5.171, 6.871, 17.55], [5.147, 12.356, 17.548], [5.949, 10.986, 20.001], [10.701, 8.242, 20.001], [1.197, 13.729, 20.001], [5.949, 8.242, 20.001], [5.949, 13.729, 20.001], [10.701, 10.986, 20.001], [8.325, 9.614, 20.001], [13.077, 6.87, 20.001], [3.573, 12.357, 20.001], [3.573, 9.614, 20.001], [8.325, 6.87, 20.001], [8.325, 12.357, 20.001], [4.365, 8.242, 22.316], [4.365, 13.729, 22.316], [9.117, 10.986, 22.316], [4.365, 10.986, 22.316], [9.117, 8.242, 22.316], [9.117, 13.729, 22.316], [11.493, 9.614, 22.316], [6.741, 6.87, 22.316], [6.741, 12.357, 22.316], [6.741, 9.614, 22.316], [11.493, 6.87, 22.316], [1.989, 12.357, 22.316]]}, "structure_relaxed_by_DFT": {"cell_angstrom": [[9.504, 0.0, 0.0], [-4.752, 8.231, 0.0], [0.0, 0.0, 27.816]], "elements": ["Al", "Al", "Al", "Al", "O", "O", "O", "O", "O", "O", "O", "O", "O", "O", "O", "O", "Al", "Al", "Al", "Al", "Al", "Al", "Al", "Al", "O", "O", "O", "O", "O", "O", "O", "O", "O", "O", "O", "O", "Al", "Al", "Al", "Al", "Al", "Al", "Al", "Al", "O", "O", "O", "O", "O", "O", "O", "O", "O", "O", "O", "O", "Al", "Al", "Al", "Al", "Al", "Al", "Al", "Al", "O", "O", "O", "O", "O", "O", "O", "O", "O", "O", "O", "O", "Al", "Al", "Al", "Al", "Pt", "Pt", "Pt", "Pt", "Pt", "Pt", "Pt", "Pt", "Pt", "Sn", "Sn", "Sn", "Pt", "Pt", "Pt", "Pt", "Pt", "Pt", "Pt", "Pt", "Pt", "Sn", "Sn", "Sn", "Pt", "Pt", "Pt", "Pt", "Pt", "Pt", "Pt", "Pt", "Pt", "Sn", "Sn", "Sn", "Pt", "Pt", "Pt", "Pt", "Pt", "Pt", "Pt", "Pt", "Pt", "Sn", "Sn", "Sn"], "positions_angstrom": [[-0.002, 2.741, 5.5], [-2.378, 6.857, 5.5], [4.75, 2.741, 5.5], [2.374, 6.857, 5.5], [3.876, 1.307, 5.658], [1.5, 5.422, 5.658], [8.628, 1.307, 5.658], [6.252, 5.422, 5.658], [1.678, 2.702, 5.659], [-0.698, 6.817, 5.659], [6.43, 2.702, 5.659], [4.054, 6.817, 5.659], [1.569, 0.101, 5.658], [-0.807, 4.216, 5.658], [6.321, 0.101, 5.658], [3.945, 4.216, 5.658], [4.75, 8.229, 6.536], [7.127, 4.114, 6.536], [-0.002, 8.229, 6.536], [2.374, 4.114, 6.536], [2.375, 1.37, 6.803], [-0.002, 5.486, 6.803], [7.127, 1.37, 6.803], [4.751, 5.486, 6.803], [-1.479, 8.226, 7.804], [0.897, 4.111, 7.804], [3.273, 8.226, 7.804], [5.649, 4.111, 7.804], [-1.635, 2.836, 7.804], [-4.011, 6.952, 7.804], [3.118, 2.836, 7.804], [0.742, 6.952, 7.804], [0.735, 1.281, 7.804], [-1.641, 5.396, 7.804], [5.487, 1.281, 7.804], [3.111, 5.396, 7.804], [0.0, 2.744, 8.661], [-2.376, 6.859, 8.661], [4.752, 2.744, 8.661], [2.376, 6.859, 8.661], [-0.009, -0.004, 9.152], [-2.379, 4.115, 8.973], [4.76, -0.008, 9.152], [2.381, 4.124, 9.164], [1.453, 2.725, 9.979], [-0.914, 6.858, 9.982], [6.304, 2.829, 10.053], [3.847, 6.833, 9.964], [-0.847, 4.047, 10.031], [-3.099, 8.115, 9.968], [4.037, 4.013, 10.013], [1.656, 8.142, 9.967], [-0.714, 1.472, 10.001], [-3.091, 5.468, 10.045], [4.033, 1.501, 9.965], [1.621, 5.598, 9.976], [2.398, 1.366, 10.917], [0.029, 5.534, 11.042], [7.144, 1.323, 11.037], [4.709, 5.508, 11.019], [0.035, 2.693, 11.312], [-2.359, 6.899, 11.294], [4.716, 2.736, 11.314], [2.368, 6.856, 11.241], [0.899, 1.355, 12.235], [-1.525, 5.519, 12.103], [5.607, 1.404, 12.084], [3.229, 5.524, 12.132], [3.109, 0.091, 12.112], [0.729, 4.154, 12.049], [7.847, 0.013, 12.108], [5.562, 4.138, 12.18], [3.118, 2.673, 12.153], [0.808, 6.812, 12.166], [7.925, 2.668, 12.105], [5.541, 6.779, 12.069], [4.694, 8.129, 12.728], [7.182, 4.106, 11.425], [0.006, 8.268, 12.719], [2.325, 4.158, 12.703], [4.507, 8.359, 15.156], [4.399, 13.759, 15.178], [9.189, 11.017, 15.237], [4.192, 11.08, 15.181], [8.999, 8.286, 15.136], [9.041, 13.792, 15.192], [11.486, 9.525, 15.16], [6.741, 6.766, 15.191], [6.758, 12.216, 15.137], [6.777, 9.649, 14.289], [11.469, 6.855, 14.969], [1.821, 12.38, 14.368], [7.503, 8.254, 17.553], [7.466, 13.71, 17.538], [2.74, 10.974, 17.545], [7.527, 10.972, 17.572], [12.323, 8.212, 17.52], [2.794, 13.723, 17.552], [5.159, 9.647, 17.559], [9.902, 6.92, 17.535], [9.895, 12.395, 17.558], [9.91, 9.626, 17.469], [5.167, 6.866, 17.461], [5.118, 12.351, 17.448], [5.949, 10.992, 19.923], [10.701, 8.249, 19.923], [1.196, 13.736, 19.923], [5.948, 8.249, 19.923], [5.948, 13.736, 19.923], [10.701, 10.992, 19.923], [8.325, 9.621, 19.923], [13.077, 6.877, 19.923], [3.572, 12.364, 19.923], [3.573, 9.621, 19.923], [8.325, 6.877, 19.923], [8.325, 12.364, 19.923], [4.364, 8.249, 22.238], [4.364, 13.736, 22.238], [9.117, 10.992, 22.238], [4.364, 10.992, 22.238], [9.117, 8.249, 22.238], [9.117, 13.736, 22.238], [11.493, 9.621, 22.238], [6.74, 6.877, 22.238], [6.74, 12.364, 22.238], [6.741, 9.621, 22.238], [11.493, 6.877, 22.238], [1.988, 12.364, 22.238]]}, "notes_on_the_results": {"warnings": ["The ceramic's top, from which the height is taken, is at its highest Al, and 0.45 Å above the bare face's. Of the atoms in its outer 1 Å, 3 of 7 Al have risen by 0.42 to 0.45 Å, 1 of 12 O has risen by 0.10 Å and 1 of 7 Al has sunk by 0.86 Å. The rest have kept their heights within 0.1 Å."]}, "run_times": ["search of a film's placings with PET-MAD (128 atoms): 125 s on 16 vCPUs (AMD EPYC).", "r²SCAN+rVV10 relaxation of a slab, 5 runs (48 to 128 atoms): 45 to 589 s each on 16 vCPUs (AMD EPYC).", "r²SCAN+rVV10 levels of a slab (128 atoms): 74 s on 16 vCPUs (AMD EPYC)."]}